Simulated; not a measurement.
{"material": "amorphous Hf₃₇La₃₁Al₂₅Si₇ oxide", "nominal_atomic_percent": {"Al": 9.19, "Hf": 13.6, "La": 11.4, "O": 63.24, "Si": 2.57}, "how_its_cells_were_made": "The learned potential PET-MAD-S 1.6 cooled 6 melts of about 99 atoms (starting temperature 4400 to 4500 K) at 96 to 99 K/ps, with its pressure corrected to DFT's, to 45% of their starting temperature, and then to 300 K in a few ps. VASP, in r²SCAN+rVV10 without spin, then relaxed each glass's atoms and volume at 0 K. Springs kept the hot anions from pairing. So fast a quench leaves more disorder than a real glass has, and the composition may really crystallise or unmix.", "cell": "Number 4 of 6. One cell's values scatter about the glass's.", "atoms_in_the_cell": {"Al": 10, "Hf": 14, "La": 12, "O": 65, "Si": 2}, "structure": {"method": "A learned potential's quench, last relaxed in r²SCAN+rVV10 by our DFT code.", "cubic_cell_side_angstrom": 11.277, "positions_angstrom": {"Al": [[2.65, 2.03, 8.32], [9.73, 6.92, 1.15], [7.64, 0.8, 10.62], [7.69, 3.85, 9.36], [5.15, 6.67, 4.96], [7.23, 6.61, 11.04], [9.74, 3.23, 3.42], [2.73, 7.04, 3.34], [2.51, 8.14, 8.95], [1.27, 4.17, 3.06]], "Hf": [[4.17, 0.69, 6.12], [2.86, 2.87, 0.54], [4.32, 3.14, 3.92], [1.92, 8.73, 5.57], [9.16, 3.57, 6.87], [7.51, 7.27, 7.87], [9.68, 3.9, 0.03], [11.27, 9.5, 2.91], [10.94, 7.04, 7.62], [9.9, 9.43, 5.94], [2.49, 4.9, 9.24], [0.14, 0.95, 1.33], [2.17, 10.61, 10.43], [7.47, 0.02, 7.75]], "La": [[5.54, 4.27, 6.98], [4.86, 0.12, 1.99], [9.51, 6.35, 4.51], [7.92, 9.42, 2.24], [5.52, 9.41, 10.19], [1.22, 1.07, 4.6], [1.22, 4.18, 6.38], [10.92, 1.48, 8.97], [6.46, 3.65, 1.21], [7.33, 1.28, 4.72], [9.97, 9.29, 10.08], [1.63, 6.81, 0.49]], "O": [[0.83, 5.82, 8.65], [7.32, 9.32, 8.31], [3.78, 7.18, 1.95], [10.02, 10.66, 1.75], [8.64, 3.52, 4.84], [0.36, 10.15, 5.06], [5.91, 7.34, 3.51], [7.9, 2.51, 10.89], [6.59, 10.83, 3.38], [7.79, 2.09, 7.23], [2.06, 4.6, 11.21], [4.94, 1.87, 0.03], [3.51, 9.56, 9.07], [10.78, 2.46, 6.6], [3.5, 2.95, 9.76], [1.82, 7.91, 7.39], [6.41, 7.17, 9.62], [1.86, 0.58, 8.91], [8.73, 6.64, 2.5], [9.34, 7.15, 8.85], [7.66, 4.94, 7.86], [1.72, 5.79, 2.72], [11.0, 4.38, 3.87], [1.3, 2.81, 1.96], [3.34, 4.68, 7.44], [1.32, 3.22, 8.55], [3.69, 1.11, 4.07], [3.16, 6.74, 9.8], [8.84, 0.16, 9.45], [9.59, 8.94, 3.94], [4.38, 1.49, 8.16], [6.0, 11.21, 6.41], [8.79, 11.03, 6.22], [9.45, 3.49, 9.08], [6.09, 6.1, 1.07], [6.05, 2.32, 2.99], [8.76, 7.76, 6.31], [1.69, 8.43, 3.46], [11.01, 8.11, 1.4], [0.05, 7.58, 5.63], [1.26, 8.67, 10.15], [8.51, 7.78, 0.16], [4.04, 3.62, 1.95], [4.95, 4.93, 4.64], [6.27, 0.75, 9.44], [10.84, 2.34, 11.19], [8.93, 3.62, 1.89], [2.99, 10.37, 5.8], [2.15, 1.02, 0.41], [10.63, 5.61, 0.41], [7.91, 5.0, 10.75], [3.78, 10.22, 0.32], [7.07, 10.91, 0.48], [5.87, 8.63, 1.22], [0.14, 11.01, 10.83], [6.03, 6.72, 6.47], [10.47, 1.66, 3.24], [2.48, 1.88, 6.52], [2.31, 3.54, 4.35], [3.44, 7.28, 4.94], [5.31, 2.41, 5.59], [5.97, 3.4, 9.3], [1.23, 11.08, 2.62], [10.3, 5.29, 6.65], [10.66, 9.22, 7.8]], "Si": [[5.08, 2.04, 9.62], [5.4, 7.29, 1.97]]}}, "density": {"method": "The volume that VASP's r²SCAN+rVV10 gave after the learned potential's quench.", "known_error": "It was 4% from the measured density (root mean square) in 45 oxide glasses and dense films.", "g_per_cm3": 6.4}, "thermal_conductivity": {"method": "Calculated by the harmonic theory of Allen and Feldman, in r²SCAN+rVV10 without spin, by our plane-wave PAW DFT code. That relaxed the cell's atoms again at its volume, to 0.003 eV/Å, and found its force constants by perturbation theory, at 500 eV and Γ. They were interpolated to 4×4×4 wavevectors, with the long-ranged forces of the Born charges. A mode's diffusivity sums its couplings to the others by the heat flux, and we gave that sum's delta function a Gaussian's standard deviation of 1.1 meV, which is four spacings of the lower half of the modes. The modes have Bose–Einstein statistics, and the structure is frozen at every temperature. Anharmonicity, the long free paths of sound waves, any electrons' heat and a film's interfaces are left out.", "known_error": "It usually reads low, and it failed its check on films. For about 55 bulk oxide glasses at room temperature, it gave a median 0.8 of the measured value, and 0.65 to 1.1 for eight in ten. About a quarter of those were measured as diffusivities, which we multiplied by our own heat capacities. For 19 oxide and nitride films the median was 0.8 too, but that range was 0.5 to 1.6, and it predicted the changes between one laboratory's films no better than assuming none. In–Zn and In–Ga–Zn oxides read 0.45 to 0.75, and no oxide of Hf or Zr could be checked. Other temperatures are nearly unchecked, and the cold values can be much lower still, as Si₃N₄'s was at 100 K.", "at_300_k_w_per_m_k": 0.709, "along_x_y_and_z_at_300_k_w_per_m_k": [0.702, 0.726, 0.698], "by_temperature_w_per_m_k": {"100 K": 0.347, "150 K": 0.482, "200 K": 0.583, "250 K": 0.656, "300 K": 0.709, "400 K": 0.775, "500 K": 0.812, "600 K": 0.834}}, "dielectric_response": {"method": "Perturbation theory in r²SCAN+rVV10 by our DFT code, on a shifted 2×2×2 mesh, with the ions' part from the harmonic modes at Γ. One soft mode can dominate that part in a cell.", "known_error": "These weren't themselves checked against measurements. In 356 oxide cells both constants were a median 2% above those of a method in VASP, whose static constant erred by about 25% against measured oxides. That one was 1.6 to 1.8 times too high for five of nine films with much La or Zr, and only 0.4 to 0.6 of the four highest measured constants, those of Nb₂O₅, SrTa₂O₆, LaLuO₃ and a bismuth borate.", "electronic_dielectric_constant": 3.7, "static_dielectric_constant": 15.5, "mean_born_charges_e": {"Al": 2.75, "Hf": 4.74, "La": 4.09, "O": -2.31, "Si": 3.54}}, "run_times": ["r²SCAN+rVV10 relaxation, perturbation theory with a field and Allen–Feldman sums in our DFT code (103 atoms): 713 s on 16 vCPUs (AMD EPYC)."]}